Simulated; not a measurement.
{"series": "Loss of acac from In(acac)Z2 as a radical, in the gas", "what_changes": "the ligand Z, which stays", "about": "These values are gathered from the members' own records, and the series may have further members that aren't given here. A pair of members is compared in the methods that have both. The methods disagree on it if two put it in opposite orders, each by more than any stated margin, and it's otherwise too close to tell if one is within that margin. Signs are counted likewise. A percentage is null where the mean size is within the margin. Agreement between methods doesn't show that they're right.", "quantities": [{"quantity": "the reaction's enthalpy at 298 K, in kJ/mol", "methods_and_checks": ["Single points, in Gaussian bases, on PBE0-D3(BJ) structures, with shared vibrational and spin–orbit terms. CCSD(T) is in a triple-zeta basis, with MP2's correction to quadruple zeta. A member may never have been made. The check that follows covers only the members that are marked as within it. On 36 measured main-group bond enthalpies (nearly all to H, halogens or alkyls, and none of them to Ga or In), ωB97M-V is off by a mean of 10 kJ/mol (3.1%), and passes the marks that were set beforehand."], "members": [{"member": "InMe2(acac) (Z = Me)", "ωB97M-V": 399.9, "PBE0-D3(BJ)": 386.6, "r²SCAN-D4": 388.8, "ωB97M(2)": 405.8, "CCSD(T)": 400.0}, {"member": "InCl2(acac) (Z = Cl)", "ωB97M-V": 365.2, "PBE0-D3(BJ)": 350.1, "r²SCAN-D4": 352.0, "ωB97M(2)": 373.2, "CCSD(T)": 365.4}, {"member": "In(acac)3 (Z = acac, acetylacetonato)", "ωB97M-V": 373.8, "PBE0-D3(BJ)": 357.3, "r²SCAN-D4": 362.2, "ωB97M(2)": 378.1}], "agreement": {"margin": 4.0, "all methods": {"on_each_member's_sign": {"agree": 3, "disagree": 0}, "on_each_pair's_order": {"agree": 3, "disagree": 0}}, "PBE0-D3(BJ) against ωB97M-V": {"on_each_member's_sign": {"agree": 3, "disagree": 0}, "on_each_pair's_order": {"agree": 3, "disagree": 0}, "mean_difference": -15.0, "mean_absolute_difference_as_percent_of_the_mean_size": 3.9, "mean_absolute_difference_in_changes_between_members_as_percent_of_their_mean_size": 9.2}, "r²SCAN-D4 against ωB97M-V": {"on_each_member's_sign": {"agree": 3, "disagree": 0}, "on_each_pair's_order": {"agree": 3, "disagree": 0}, "mean_difference": -12.0, "mean_absolute_difference_as_percent_of_the_mean_size": 3.2, "mean_absolute_difference_in_changes_between_members_as_percent_of_their_mean_size": 6.1}, "ωB97M(2) against ωB97M-V": {"on_each_member's_sign": {"agree": 3, "disagree": 0}, "on_each_pair's_order": {"agree": 3, "disagree": 0}, "mean_difference": 6.07, "mean_absolute_difference_as_percent_of_the_mean_size": 1.6, "mean_absolute_difference_in_changes_between_members_as_percent_of_their_mean_size": 10.7}, "CCSD(T) against ωB97M-V": {"on_each_member's_sign": {"agree": 2, "disagree": 0}, "on_each_pair's_order": {"agree": 1, "disagree": 0}, "mean_difference": 0.15, "mean_absolute_difference_as_percent_of_the_mean_size": 0.0, "mean_absolute_difference_in_changes_between_members_as_percent_of_their_mean_size": 0.3}}}]}